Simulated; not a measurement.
{"formula": "MgIr3Si7", "space_group": "R-3c", "property": "optical response and colour of a metal", "method": {"name": "r²SCAN", "program": "dft", "known_error": "In our tests on 21 metals, its reflectance near 633 nm missed the measured one by 4 percentage points in the median, but by 19 to 28 in copper, TiN and AuAl₂, and in an earlier test by 38 in VN."}, "notes": ["The spectrum is that of independent particles, without local fields or spin–orbit coupling. The free electrons' damping isn't calculated, but taken as 0.1 eV. The transitions between bands are smeared by 0.1 eV, and their lifetimes, which would smooth peaks and dips, are left out.", "A reflectance is a flat surface's at normal incidence, and the colour is that of its mirror reflection in daylight. They and ε are means over polarisations. The film is free-standing and has that mean ε, and the sunlight is AM1.5G. The sphere is far smaller than the wavelength, and a value for a range is a mean over photon energy.", "The lowest plasmon is taken as the first energy at which ε₁ rises through zero with an ε₂ under 2, or under 5 if that zero is sharp. The strongest peak of energy loss can lie far higher. Over 8 eV ε₁ often grazes zero, so the plasmon can be many eV wide, and another zero could have counted. Its energy hasn't been tested against measurement."], "values": {"unscreened_plasma_energy_of_free_electrons_eV": 2.8, "polarisation_of_plasmon_and_onset": "none, as they are those of the mean ε", "lowest_plasmon_eV": 21.59, "interband_onset_eV": null, "reflectance_percent": {"450 nm": 43, "550 nm": 42, "633 nm": 42, "650 nm": 42}, "permittivity_at_633_nm": {"ε1": 15, "ε2": 12}, "interband_ε2": {"0.5 eV": 27, "0.75 eV": 8.3, "1 eV": 6.2, "1.25 eV": 7.9, "1.5 eV": 13, "2 eV": 12, "3 eV": 16, "5 eV": 17}, "colour_CIELAB": {"L*": 71, "a*": 0, "b*": -1, "C*": 1}, "sunlight_absorbed_by_an_opaque_piece_percent": 57, "daylight_through_a_10_nm_film_percent": 29, "width_of_hyperbolic_range_eV": 0.0, "absorption_of_a_small_sphere_in_water_um2_per_um3": {"400 to 700 nm": 7.1, "700 to 1350 nm": 3.8}, "mean_interband_ε2_from_800_to_2500_nm": 10}, "structure": {"cell": {"a": 7.533, "c": 19.867}, "sites": [["Mg", "6b", 0, 0, 0], ["Ir", "18e", 0.3242, 0, 0.25], ["Si", "6a", 0, 0, 0.25], ["Si", "36f", 0.0121, 0.2009, 0.1373]], "relaxed_in": "r²SCAN", "starting_structure": "a measured one from the Crystallography Open Database"}, "ground_state": {"method": "r²SCAN", "program": "dft", "energy_above_hull_meV_per_atom": 1, "magnetic_order": "none"}, "notes_on_the_results": {"notes": ["The mean ε₁ first rises through zero at 0.79 eV, but with an ε₂ of 9.2 that is too damped to count as a plasmon. The lowest zero that is sharp, or has little loss, is the plasmon at 21.59 eV.", "Up to 8 eV, the mean ε₂ of the transitions between bands has local peaks of 13 at 1.5 eV, 19 at 3.3 eV and 17 at 4.8 eV. It is already over 1 at 0.3 eV, the lowest energy that is looked at, so no onset is given. A clear window, in which it stays under 1 just above the plasmon, is looked for only where the plasmon lies under 5 eV.", "At 633 nm, depending on the polarisation, it reflects 43% across c and 40% along c, a contrast of 3 points.", "Between 0.5 and 5 eV, a small sphere of it in water absorbs with its most prominent peak at 0.78 eV, where its cross-section for each volume is 8.1 μm² per μm³ and ε is −2.1 + 9.5i for the polarisation that absorbs most. By 5 eV that cross-section has risen further, to 29. The sphere's plasmon needs ε₁ near −3.5 and a small ε₂.", "From 5.46 eV to 5.86 eV, ε₁ is negative for one polarisation and positive for another, and that is the widest of several such stretches. But to count as hyperbolic it has to be larger in size than ε₂ in both, and no such range is 0.05 eV wide. Within that stretch it comes nearest at 5.68 eV, where ε is −1.9 + 15i across c and 0.84 + 13i along c."]}, "run_times": {"this_property": ["r²SCAN single point with independent-particle optics (22 atoms, 6×6×6 k-mesh, 129 empty bands): 12 min on 16 vCPUs (AMD EPYC)."]}}